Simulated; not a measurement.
{"series": "The ions of ScMe₃₋ₙ(OH)ₙ, in the gas", "what_changes": "the number of Me ligands that OH replaces, n", "about": "These values are gathered from the members' own records, and the series may have further members that aren't given here. A pair of members is compared in the methods that have both. The methods disagree on it if two put it in opposite orders, each by more than any stated margin, and it's otherwise too close to tell if one is within that margin. Signs are counted likewise. A percentage is null where the mean size is within the margin. Agreement between methods doesn't show that they're right.", "quantities": [{"quantity": "the vertical ionisation energy, in eV", "methods_and_checks": ["Single points in PySCF, in a triple-zeta basis with diffuse functions (quadruple zeta for CCSD(T)), on ωB97X-D3(BJ) structures, with a shared spin–orbit shift and, unless the value is vertical, zero-point energy. A member may never have been made. The check that follows covers only the members that are marked as within it. On 24 measured vertical ionisation energies of transition metals' compounds (d⁰ and d¹⁰ halides and oxides, metallocenes and two carbonyls), ωB97M-V is off by a mean of 0.22 eV (2.3%), which passes the limit of 5% that was set beforehand, as do its trends."], "members": [{"member": "ScMe3", "ωB97M-V": 8.94, "PBE0-D3(BJ)": 8.58, "r²SCAN-D4": 8.32, "B2GP-PLYP-D3(BJ)": 8.8, "CCSD(T)": 8.99}, {"member": "ScMe2(OH)", "ωB97M-V": 8.85, "PBE0-D3(BJ)": 8.5, "r²SCAN-D4": 8.26, "B2GP-PLYP-D3(BJ)": 8.7, "CCSD(T)": 8.88}, {"member": "Sc(OH)3", "ωB97M-V": 10.77, "PBE0-D3(BJ)": 10.24, "r²SCAN-D4": 9.85, "B2GP-PLYP-D3(BJ)": 10.65, "CCSD(T)": 10.91}], "agreement": {"margin": 0.05, "all methods": {"on_each_member's_sign": {"agree": 3, "disagree": 0}, "on_each_pair's_order": {"agree": 3, "disagree": 0}}, "PBE0-D3(BJ) against ωB97M-V": {"on_each_member's_sign": {"agree": 3, "disagree": 0}, "on_each_pair's_order": {"agree": 3, "disagree": 0}, "mean_difference": -0.413, "mean_absolute_difference_as_percent_of_the_mean_size": 4.3, "mean_absolute_difference_in_changes_between_members_as_percent_of_their_mean_size": 9.4}, "r²SCAN-D4 against ωB97M-V": {"on_each_member's_sign": {"agree": 3, "disagree": 0}, "on_each_pair's_order": {"agree": 3, "disagree": 0}, "mean_difference": -0.71, "mean_absolute_difference_as_percent_of_the_mean_size": 7.5, "mean_absolute_difference_in_changes_between_members_as_percent_of_their_mean_size": 17.2}, "B2GP-PLYP-D3(BJ) against ωB97M-V": {"on_each_member's_sign": {"agree": 3, "disagree": 0}, "on_each_pair's_order": {"agree": 3, "disagree": 0}, "mean_difference": -0.137, "mean_absolute_difference_as_percent_of_the_mean_size": 1.4, "mean_absolute_difference_in_changes_between_members_as_percent_of_their_mean_size": 1.6}, "CCSD(T) against ωB97M-V": {"on_each_member's_sign": {"agree": 3, "disagree": 0}, "on_each_pair's_order": {"agree": 3, "disagree": 0}, "mean_difference": 0.0733, "mean_absolute_difference_as_percent_of_the_mean_size": 0.8, "mean_absolute_difference_in_changes_between_members_as_percent_of_their_mean_size": 5.7}}}, {"quantity": "the adiabatic ionisation energy, in eV", "methods_and_checks": ["Single points in PySCF, in a triple-zeta basis with diffuse functions (quadruple zeta for CCSD(T)), on ωB97X-D3(BJ) structures, with a shared spin–orbit shift and, unless the value is vertical, zero-point energy. A member may never have been made. Each ion has the lowest form that any start reached. Other isomers weren't searched for, and may lie lower. The check that follows covers only the members that are marked as within it. On 23 measured adiabatic ionisation energies of transition metals' compounds (small oxides, carbonyls, Cp compounds and three monofluorides), ωB97M-V is off by a mean of 0.22 eV (2.9%), which passes the limit of 5% that was set beforehand, as do its trends."], "members": [{"member": "ScMe3", "ωB97M-V": 8.17, "PBE0-D3(BJ)": 7.99, "r²SCAN-D4": 7.83, "B2GP-PLYP-D3(BJ)": 8.09, "CCSD(T)": 8.23}, {"member": "ScMe2(OH)", "ωB97M-V": 8.16, "PBE0-D3(BJ)": 7.99, "r²SCAN-D4": 7.81, "B2GP-PLYP-D3(BJ)": 8.08, "CCSD(T)": 8.21}, {"member": "Sc(OH)3", "ωB97M-V": 10.09, "PBE0-D3(BJ)": 9.85, "r²SCAN-D4": 9.66, "B2GP-PLYP-D3(BJ)": 10.19, "CCSD(T)": 10.29}], "agreement": {"margin": 0.05, "all methods": {"on_each_member's_sign": {"agree": 3, "disagree": 0}, "on_each_pair's_order": {"agree": 2, "disagree": 0, "too_close_to_tell": 1}}, "PBE0-D3(BJ) against ωB97M-V": {"on_each_member's_sign": {"agree": 3, "disagree": 0}, "on_each_pair's_order": {"agree": 2, "disagree": 0, "too_close_to_tell": 1}, "mean_difference": -0.197, "mean_absolute_difference_as_percent_of_the_mean_size": 2.2, "mean_absolute_difference_in_changes_between_members_as_percent_of_their_mean_size": 3.6}, "r²SCAN-D4 against ωB97M-V": {"on_each_member's_sign": {"agree": 3, "disagree": 0}, "on_each_pair's_order": {"agree": 2, "disagree": 0, "too_close_to_tell": 1}, "mean_difference": -0.373, "mean_absolute_difference_as_percent_of_the_mean_size": 4.2, "mean_absolute_difference_in_changes_between_members_as_percent_of_their_mean_size": 4.7}, "B2GP-PLYP-D3(BJ) against ωB97M-V": {"on_each_member's_sign": {"agree": 3, "disagree": 0}, "on_each_pair's_order": {"agree": 2, "disagree": 0, "too_close_to_tell": 1}, "mean_difference": -0.02, "mean_absolute_difference_as_percent_of_the_mean_size": 1.0, "mean_absolute_difference_in_changes_between_members_as_percent_of_their_mean_size": 9.3}, "CCSD(T) against ωB97M-V": {"on_each_member's_sign": {"agree": 3, "disagree": 0}, "on_each_pair's_order": {"agree": 2, "disagree": 0, "too_close_to_tell": 1}, "mean_difference": 0.103, "mean_absolute_difference_as_percent_of_the_mean_size": 1.2, "mean_absolute_difference_in_changes_between_members_as_percent_of_their_mean_size": 7.8}}}, {"quantity": "the adiabatic electron affinity, in eV", "methods_and_checks": ["Single points in PySCF, in a triple-zeta basis with diffuse functions (quadruple zeta for CCSD(T)), on ωB97X-D3(BJ) structures, with a shared spin–orbit shift and, unless the value is vertical, zero-point energy. A member may never have been made. Each ion has the lowest form that any start reached. Other isomers weren't searched for, and may lie lower. The check that follows covers only the members that are marked as within it. On 36 measured adiabatic electron affinities of transition metals' compounds (mostly oxides and carbonyls, with only two halides), ωB97M-V is off by a mean of 0.20 eV (9.8%), which passes the limit of 12% that was set beforehand, as do its trends."], "members": [{"member": "ScMe3", "ωB97M-V": 0.53, "PBE0-D3(BJ)": 0.68, "r²SCAN-D4": 0.75, "B2GP-PLYP-D3(BJ)": 0.65, "CCSD(T)": 0.71}, {"member": "ScMe2(OH)", "ωB97M-V": 0.4, "PBE0-D3(BJ)": 0.57, "r²SCAN-D4": 0.64, "B2GP-PLYP-D3(BJ)": 0.5, "CCSD(T)": 0.54}, {"member": "Sc(OH)3", "ωB97M-V": 0.13, "PBE0-D3(BJ)": 0.31, "r²SCAN-D4": 0.35, "B2GP-PLYP-D3(BJ)": 0.2, "CCSD(T)": 0.2}], "agreement": {"margin": 0.05, "all methods": {"on_each_member's_sign": {"agree": 3, "disagree": 0}, "on_each_pair's_order": {"agree": 3, "disagree": 0}}, "PBE0-D3(BJ) against ωB97M-V": {"on_each_member's_sign": {"agree": 3, "disagree": 0}, "on_each_pair's_order": {"agree": 3, "disagree": 0}, "mean_difference": 0.167, "mean_absolute_difference_as_percent_of_the_mean_size": 47.2, "mean_absolute_difference_in_changes_between_members_as_percent_of_their_mean_size": 7.5}, "r²SCAN-D4 against ωB97M-V": {"on_each_member's_sign": {"agree": 3, "disagree": 0}, "on_each_pair's_order": {"agree": 3, "disagree": 0}, "mean_difference": 0.227, "mean_absolute_difference_as_percent_of_the_mean_size": 64.2, "mean_absolute_difference_in_changes_between_members_as_percent_of_their_mean_size": 5.0}, "B2GP-PLYP-D3(BJ) against ωB97M-V": {"on_each_member's_sign": {"agree": 3, "disagree": 0}, "on_each_pair's_order": {"agree": 3, "disagree": 0}, "mean_difference": 0.0967, "mean_absolute_difference_as_percent_of_the_mean_size": 27.4, "mean_absolute_difference_in_changes_between_members_as_percent_of_their_mean_size": 12.5}, "CCSD(T) against ωB97M-V": {"on_each_member's_sign": {"agree": 3, "disagree": 0}, "on_each_pair's_order": {"agree": 3, "disagree": 0}, "mean_difference": 0.13, "mean_absolute_difference_as_percent_of_the_mean_size": 36.8, "mean_absolute_difference_in_changes_between_members_as_percent_of_their_mean_size": 27.5}}}, {"quantity": "the peak of the total cross section for ionisation by electrons, in Å²", "methods_and_checks": ["The binary-encounter-Bethe (BEB) model, on PySCF's Hartree–Fock orbitals with its threshold moved to DFT's ionisation energy, or on G₀W₀'s levels from ωB97X-D3(BJ). Both have core potentials beyond Ne. On 1 measured peak cross section of a transition metal's compound, BEB on Hartree–Fock's levels is off by 0.30 Å² (2.0%), but that is too few to judge."], "members": [{"member": "ScMe3", "BEB on Hartree–Fock's levels": 13.9, "BEB on G₀W₀'s levels": 14.9}, {"member": "ScMe2(OH)", "BEB on Hartree–Fock's levels": 11.9, "BEB on G₀W₀'s levels": 13.3}, {"member": "Sc(OH)3", "BEB on Hartree–Fock's levels": 8.78, "BEB on G₀W₀'s levels": 10.2}], "agreement": {"BEB on G₀W₀'s levels against BEB on Hartree–Fock's levels": {"on_each_member's_sign": {"agree": 3, "disagree": 0}, "on_each_pair's_order": {"agree": 3, "disagree": 0}, "mean_difference": 1.27, "mean_absolute_difference_as_percent_of_the_mean_size": 11.0, "mean_absolute_difference_in_changes_between_members_as_percent_of_their_mean_size": 8.2}}}, {"quantity": "the mean static electronic polarisability, in Å³", "methods_and_checks": ["ωB97M-V without its VV10 term, in PySCF, with all electrons in x2c-TZVPPall and diffuse functions. The polarisability is the electronic part alone, from the dipole in small static fields. The check that follows covers only the members that are marked as within it. On 16 measured polarisabilities (of hydrides, halides, three metallocenes and OsO4), ωB97M-V is off by a mean of 0.31 Å³ (3.6%), which passes the limit of 6% that was set beforehand, as do its trends."], "members": [{"member": "ScMe3", "ωB97M-V": 11.9}, {"member": "ScMe2(OH)", "ωB97M-V": 10.1}, {"member": "Sc(OH)3", "ωB97M-V": 6.79}]}]}